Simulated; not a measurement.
{"what": "The passage of one Ag atom through monolayer 1T-HfSe₂ with one Se vacancy in the upper face.", "series": ["Metals through monolayer 1T-HfSe₂ with one Se vacancy in the upper face (the metal changes)", "Ag through openings in monolayer 1T-HfSe₂ (the opening changes)", "Ag through sheets with one chalcogen vacancy in the upper face (the sheet changes)"], "method": "Plane-wave PAW DFT in our DFT code, with a smooth cutoff about 450 eV, Gaussian smearing of 0.01 eV, a dipole correction and a search for lower electronic states at each minimum and top. Structures, and every value that names no other method, are from r²SCAN+rVV10 on Γ alone, at its own lattice constant. The values of HSE06+rVV10, rev-vdW-DF2, RPBE are single points at those structures, and not their own minima or saddles. HSE06's rVV10 has our DFT code's own fitted damping. RPBE has no dispersion. Each value under energies includes the change that r²SCAN+rVV10 gave on a Γ-centred 3×3 k-mesh. The periodic cell is neutral, with one guest, and the sheet free-standing, with no substrate, metal film or field. Energies are static, with no zero-point or thermal terms, and with collinear spin and no spin–orbit coupling.", "search": "The learned potential PET-MAD-S 1.6 proposed the structures: it dropped the atom on up to ten spots of each face (or of one, where they're alike) and put it at 16 random places in the sheet, all within 2.8 Å of the defect's middle, and relaxed 15 ways through, of which 1 had its minima relaxed in DFT. The minima and tops given here were then relaxed in r²SCAN+rVV10, with every atom free and the cell fixed, the tops by a climbing elastic band. The atom was also dropped into the widest channel in r²SCAN+rVV10 itself. The path is the lowest over all those hops, which may be joined through copies by symmetry. Hops that looked far lower than the highest weren't climbed. No path was tried on which the atom stays behind in place of one of the sheet's, so a lower route may exist.", "lab_check": "The barriers are unchecked, as we found no measured one for a metal's passage through a known opening. Against related measurements, mostly on supported sheets or bulk crystals, r²SCAN+rVV10 missed two of our marks. Taking a top under the free atom's energy plus 0.3 eV as passable, it gave 4 of 5 reported outcomes (3 of them inferred with DFT's help), but not the only one that was blocked, Au at bilayer silica. For K on graphene it gave a binding 46% (0.46 eV) stronger, and a height just over 7% lower, than those on graphite, against marks of 25% and 7%. It met our marks on 6 bond lengths in graphene's holes (1.2% off on average; 4 are EXAFS fits of N-doped carbon powders) and on adatoms' sites and magnetism (5 of 6 right, but not Co's site).", "known_errors": "The search can miss a lower path or minimum. A second one, with other random starts and twice the effort, moved 5 of 58 random cases' barriers by over 0.1 eV: one down by 0.4 eV (53%), and four up by 8 to 14%. Another learned potential led DFT to a barrier over 0.1 eV lower in 2 of 27 (by 4 to 5%), and to such a deeper minimum in 1 of 28 (by 7% of its binding). Cells about twice as large moved 10 barriers by 0.05 eV on average (1.5% of their mean, but 45% of the smallest), and their binding energies by up to 7%, though the cases that depend most on the k-mesh weren't among them. In 4 cases VASP, on the same structures, differed by up to 0.02 eV in the barrier (at most 8%) and up to 0.13 eV in the binding energy (29% of that one).", "definitions": "A minimum counts if the guest has pulled none of the sheet's atoms from its place and lies within 3.6 Å of the defect's axis, or else only where no other was found. A landing is the lowest such one that an atom dropped from that side relaxed into, which can lie within the sheet, or at which the proposed paths stopped at over 2.1 Å from the middle on that side, if the way from there has the same top. A barrier is the path's top over that landing, so it leaves out the energy to get away again afterwards. The binding energy is the free atom's and the empty sheet's, less that of the deepest minimum that counts, which needn't lie on the path. A height is over the sheet's middle plane, as that lies about the atom. The solid metal is fcc Ag.", "empty_sheet": {"cell": "Hf16Se31", "unstrained_lattice_constant_A": 3.755, "faces_are_alike": false, "widest_straight_channel_radius_to_the_nuclei_A": 2.09, "cell_moment_muB": {"r²SCAN+rVV10": 0.0, "HSE06+rVV10": 0.0, "rev-vdW-DF2": 0.0, "RPBE": 0.0}, "highest_filled_and_lowest_empty_level_from_the_upper_vacuum_eV": {"r²SCAN+rVV10": [-4.99, -4.84], "HSE06+rVV10": [-5.04, -4.71]}, "about": "This is the lowest form that was found from starts near the plain cut. One whose atoms have hopped to other sites could be lower.", "largest_move_as_the_opening_relaxed_A": 0.43}, "free_atom_moment_muB": {"r²SCAN+rVV10": 1.0, "HSE06+rVV10": 1.0, "rev-vdW-DF2": 1.0, "RPBE": 1.0}, "energies": {"barrier_from_above_eV": {"r²SCAN+rVV10": 2.37, "HSE06+rVV10": 2.49, "rev-vdW-DF2": 2.28, "RPBE": 2.53}, "barrier_from_below_eV": {"r²SCAN+rVV10": 0.3, "HSE06+rVV10": 0.49, "rev-vdW-DF2": 0.43, "RPBE": 0.88}, "binding_energy_eV": {"r²SCAN+rVV10": 3.28, "HSE06+rVV10": 3.14, "rev-vdW-DF2": 2.9, "RPBE": 2.15}, "top_over_the_free_atom_eV": {"r²SCAN+rVV10": -0.91, "HSE06+rVV10": -0.65, "rev-vdW-DF2": -0.62, "RPBE": 0.38}, "deepest_minimum_over_the_solid_metal_eV": {"r²SCAN+rVV10": -0.11}, "top_over_the_solid_metal_eV": {"r²SCAN+rVV10": 2.26}, "deepest_minimum_over_an_adatom_on_the_perfect_sheet_eV": {"r²SCAN+rVV10": -1.78, "HSE06+rVV10": -1.72, "rev-vdW-DF2": -1.58, "RPBE": -1.41}, "top_over_an_adatom_on_the_perfect_sheet_eV": {"r²SCAN+rVV10": 0.59, "HSE06+rVV10": 0.77, "rev-vdW-DF2": 0.7, "RPBE": 1.12}}, "agreement": {"barrier_from_above": "The 4 functionals span 0.25 eV (11% of r²SCAN+rVV10's value), and agree on the sign.", "binding_energy": "The 4 functionals span 1.13 eV (34% of r²SCAN+rVV10's value), and agree on the sign.", "top_over_the_free_atom": "The 4 functionals span 1.29 eV (142% of r²SCAN+rVV10's value), and differ in sign."}, "rates": {"about": "log₁₀ of the passages a second of an atom at the upper landing, by Arrhenius's law with an assumed, and not calculated, attempt frequency of 10¹³ per second. It leaves out getting away on the far side, and the atom's leaving by easier ways.", "at_100_C": {"r²SCAN+rVV10": -19.0, "HSE06+rVV10": -20.6, "rev-vdW-DF2": -17.8, "RPBE": -21.2, "spread_in_decades": 3.4}, "at_400_C": {"r²SCAN+rVV10": -4.7, "HSE06+rVV10": -5.6, "rev-vdW-DF2": -4.1, "RPBE": -5.9, "spread_in_decades": 1.9}}, "landing_from_above": {"height_A": 1.67, "nearest_neighbours_A": {"Hf": [2.9, 2.9, 2.9]}, "guest_hirshfeld_moment_muB": 0.01, "guest_bader_charge_e": -0.43, "largest_move_of_a_sheet_atom_A": 0.23, "cell_moment_muB": {"r²SCAN+rVV10": 1.0, "HSE06+rVV10": 1.0, "rev-vdW-DF2": 1.0, "RPBE": 1.0}, "about_the_moments": "On the finer k-mesh r²SCAN+rVV10 gives the cell 0.78 μB, so these moments, and the splitting of any levels, come partly from the coarser one.", "highest_filled_and_lowest_empty_level_from_the_upper_vacuum_eV": {"r²SCAN+rVV10": [-4.91, -4.8], "HSE06+rVV10": [-4.96, -4.67]}}, "landing_from_below": {"height_A": -3.01, "nearest_neighbours_A": {"Se": [2.66, 2.67, 2.72], "Hf": [2.96]}, "guest_hirshfeld_moment_muB": 0.0, "guest_bader_charge_e": 0.45, "largest_move_of_a_sheet_atom_A": 0.17, "cell_moment_muB": {"r²SCAN+rVV10": 1.0, "HSE06+rVV10": 1.0, "rev-vdW-DF2": 1.0, "RPBE": 1.0}, "about_the_moments": "On the finer k-mesh r²SCAN+rVV10 gives the cell 0.29 μB, so these moments, and the splitting of any levels, come partly from the coarser one.", "highest_filled_and_lowest_empty_level_from_the_upper_vacuum_eV": {"r²SCAN+rVV10": [-4.95, -4.86], "HSE06+rVV10": [-5.0, -4.74]}}, "top_of_the_path": {"height_A": -0.29, "nearest_neighbours_A": {"Se": [2.61, 2.61, 2.61], "Hf": [2.61, 2.61, 2.61]}, "guest_hirshfeld_moment_muB": 0.15, "guest_bader_charge_e": -0.46, "largest_move_of_a_sheet_atom_A": 0.24, "cell_moment_muB": {"r²SCAN+rVV10": 1.0, "HSE06+rVV10": 1.0, "rev-vdW-DF2": 1.0, "RPBE": 1.0}, "about_the_moments": "On the finer k-mesh r²SCAN+rVV10 gives the cell 0.77 μB, so these moments, and the splitting of any levels, come partly from the coarser one.", "highest_filled_and_lowest_empty_level_from_the_upper_vacuum_eV": {"r²SCAN+rVV10": [-5.1, -4.9], "HSE06+rVV10": [-5.16, -4.81]}, "energy_of_bending_the_sheet_alone_eV": 0.96}, "path": {"about": "From above to below, in r²SCAN+rVV10, without the finer mesh. Energies count from the landing from above, and the images' include the smearing's entropy.", "steps": [{"minimum_eV": 0.0, "height_A": 1.67, "nearest_neighbours_A": {"Hf": [2.9, 2.9, 2.9]}}, {"hop": "climbed", "top_eV": 2.37, "images_height_A": [1.67, 1.25, 0.48, -0.29, -0.8, -1.38, -1.85, -2.48, -2.99], "images_eV": [0.0, 0.34, 1.71, 2.37, 2.31, 2.24, 2.24, 2.07, 1.9], "images_cell_moment_muB": [1.0, 1.0, 1.0, 1.0, 1.0, 1.0, 1.0, 1.0, 1.0]}, {"minimum_eV": 1.9, "height_A": -2.99, "nearest_neighbours_A": {"Se": [2.65, 2.65, 2.66]}}, {"hop": "climbed", "top_eV": 1.99, "images_height_A": [-2.99, -3.08, -3.12, -3.12, -3.01], "images_eV": [1.9, 1.95, 1.99, 1.97, 1.86], "images_cell_moment_muB": [1.0, 1.0, 1.0, 1.0, 1.0]}, {"minimum_eV": 1.86, "height_A": -3.01, "nearest_neighbours_A": {"Se": [2.66, 2.67, 2.72], "Hf": [2.96]}}], "crosses_this_far_from_the_axis_A": 0.0}, "structures": {"about": "Cartesian positions in Å, from r²SCAN+rVV10, of the guest and of 24 of the sheet's atoms about its way.", "cell": [[15.019, 0.0, 0.0], [-7.51, 13.007, 0.0], [0.0, 0.0, 17.0]], "empty": ["Hf -2.17 1.26 -0.26", "Se -1.81 -1.05 -1.49", "Se -1.87 3.17 1.50", "Se -3.93 2.27 -1.70", "Hf 0.00 -2.51 -0.26", "Se 1.81 -3.20 1.50", "Se 0.00 -4.53 -1.70", "Hf 2.18 1.26 -0.26", "Se 3.68 0.04 1.50", "Se 1.81 -1.05 -1.49", "Hf 0.00 4.35 0.00", "Se 1.87 3.17 1.50", "Se 0.00 2.10 -1.49", "Se -1.89 5.42 -1.53", "Hf 3.77 -2.18 0.00", "Se 3.75 -4.35 -1.53", "Se 5.64 -1.08 -1.53", "Se 3.93 2.27 -1.70", "Se 1.89 5.42 -1.53", "Se -3.68 0.04 1.50", "Se -5.64 -1.08 -1.53", "Hf -3.77 -2.18 0.00", "Se -1.81 -3.20 1.50", "Se -3.75 -4.35 -1.53"], "landing_from_above": ["Ag 0.00 0.00 1.57", "Hf -1.98 1.14 -0.22", "Se -1.89 -1.09 -1.63", "Se -1.83 3.16 1.52", "Se -3.85 2.22 -1.61", "Hf 0.00 -2.29 -0.22", "Se 1.82 -3.17 1.52", "Se 0.00 -4.45 -1.61", "Hf 1.98 1.14 -0.22", "Se 3.65 0.01 1.52", "Se 1.89 -1.09 -1.63", "Hf 0.00 4.34 -0.03", "Se 1.83 3.16 1.52", "Se 0.00 2.18 -1.63", "Se -1.91 5.42 -1.54", "Hf 3.76 -2.17 -0.03", "Se 3.74 -4.36 -1.54", "Se 5.64 -1.06 -1.54", "Se 3.85 2.22 -1.61", "Se 1.90 5.42 -1.54", "Se -3.65 0.01 1.52", "Se -5.64 -1.06 -1.54", "Hf -3.76 -2.17 -0.03", "Se -1.82 -3.17 1.52", "Se -3.74 -4.36 -1.54"], "landing_from_below": ["Ag -1.88 1.09 -3.03", "Hf -2.22 1.27 -0.09", "Se -1.83 -1.05 -1.44", "Se -1.86 3.22 1.56", "Se -3.92 2.26 -1.67", "Hf 0.05 -2.53 -0.26", "Se 1.84 -3.21 1.49", "Se 0.00 -4.53 -1.71", "Hf 2.22 1.21 -0.25", "Se 3.70 0.01 1.50", "Se 1.81 -1.05 -1.54", "Hf 0.00 4.43 0.03", "Se 1.86 3.14 1.47", "Se 0.00 2.11 -1.44", "Se -1.89 5.41 -1.54", "Hf 3.78 -2.18 -0.05", "Se 3.75 -4.35 -1.59", "Se 5.65 -1.07 -1.58", "Se 3.93 2.27 -1.71", "Se 1.88 5.42 -1.53", "Se -3.72 0.00 1.57", "Se -5.63 -1.07 -1.54", "Hf -3.83 -2.21 0.03", "Se -1.79 -3.18 1.47", "Se -3.75 -4.34 -1.54"], "top_of_the_path": ["Ag 0.00 0.00 -0.38", "Hf -2.25 1.30 -0.17", "Se -1.98 -1.15 -1.62", "Se -1.89 3.22 1.52", "Se -3.96 2.29 -1.71", "Hf 0.00 -2.60 -0.17", "Se 1.84 -3.24 1.52", "Se 0.00 -4.58 -1.71", "Hf 2.25 1.30 -0.17", "Se 3.73 0.03 1.52", "Se 1.98 -1.15 -1.62", "Hf 0.00 4.37 -0.02", "Se 1.89 3.22 1.52", "Se 0.00 2.29 -1.62", "Se -1.90 5.45 -1.52", "Hf 3.78 -2.18 -0.02", "Se 3.77 -4.37 -1.52", "Se 5.67 -1.08 -1.52", "Se 3.96 2.29 -1.71", "Se 1.90 5.45 -1.52", "Se -3.73 0.03 1.52", "Se -5.67 -1.08 -1.53", "Hf -3.78 -2.18 -0.02", "Se -1.84 -3.24 1.52", "Se -3.77 -4.37 -1.52"]}, "run_times": ["relaxation with r²SCAN+rVV10 in our DFT code (3 atoms): 8 s on 8 vCPUs (AMD EPYC).", "starting structures, relaxed by the learned potential PET-MAD-S 1.6 (47 atoms): 27 s on 4 vCPUs (AMD EPYC).", "r²SCAN+rVV10 relaxations in our DFT code, with searches for lower electronic states, 22 runs (47 to 48 atoms): 92 to 496 s each on 16 vCPUs (AMD EPYC, Intel Xeon).", "a search for resting places and paths, by the learned potential PET-MAD-S 1.6 (48 atoms): 520 s on 8 vCPUs (AMD EPYC).", "r²SCAN+rVV10 climbing elastic band in our DFT code, with a search for lower electronic states at its top, 2 runs (48 atoms): 560 to 1,081 s each on 16 vCPUs (AMD EPYC).", "single points in our DFT code, with searches for lower electronic states, by r²SCAN+rVV10, rev-vdW-DF2, RPBE, 5 runs (1 to 48 atoms): 30 to 1,658 s each on 16 vCPUs (AMD EPYC).", "HSE06+rVV10 single point in our DFT code, started from r²SCAN+rVV10's, with searches for lower electronic states, 4 runs (47 to 48 atoms): 33 to 58 s each on one H200.", "single points in our DFT code, with searches for lower electronic states, by r²SCAN+rVV10 (47 atoms): 166 s on 16 vCPUs (AMD EPYC).", "HSE06+rVV10 single point in our DFT code, started from r²SCAN+rVV10's, with searches for lower electronic states (1 atoms): 14 s on one H100.", "r²SCAN+rVV10 relaxation of the solid metal in our DFT code (1 atoms): 7 s on 8 vCPUs (AMD EPYC)."]}